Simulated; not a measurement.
{"material": "amorphous SiO₂/largely crystalline HfO₂ with an oxide layer of 75% Pb and 25% Sm", "family": "dipole layers between amorphous silica and largely crystalline hafnia", "design": {"dopant": "Pb", "codopant": "Sm", "share": 25}, "added_cations_1e14_per_cm2": {"Pb": 5.44, "Sm": 1.81}, "method": "Learned potentials made this structure. NEP89 quenched the two films, and PET-MAD relaxed them, and then, with every mass set to 25 u, melted the middle of the stack at 5000 K, held it at 3200 K for 4.5 ps, cooled it to 1400 K in 9 ps and then to 100 K, and relaxed it. r²SCAN in our DFT code at 500 eV (PAW, Γ point, dipole correction) then relaxed it for up to 12 steps, towards 0.12 eV/Å. Atoms tagged 0 stayed where the potentials put them, and those tagged 2 moved as one body. The undoped stacks' and crystalline oxides' values were calculated beforehand in our DFT code, with the same PAW files. A threshold shift is the vacuum step of a blank, which is the same stack with a layer of HfO₂, less this stack's. The learned potential is poor for open 4f shells, so it melted Y in place of Sm, and only the DFT relaxation tells the two apart. There Sm is trivalent, with its 4f electrons held in the core, so their levels are left out of the gap.", "check_against_measurements": "This method missed its check: for six elements, differences between mean shifts were 0.32 V off, where 0.25 was allowed and predicting no change gives 0.44. That supports a large change's direction, and not its size. The other quantities are unchecked. No measured shift was compared for Pb. No measured shift was compared for Sm.", "limits": "There is no silicon channel, gate metal or fixed charge, and the layer was put at the interface by hand. The potentials have no explicit long-range electrostatics. PET-MAD's energies favour large dipoles more than r²SCAN's do, so it probably exaggerates differences between layers. The slab's free faces can set its gap. The melt's height is fixed by an assumed volume for each oxide, which the added thickness mostly repeats.", "note": "This is one small glass. Its step scatters from glass to glass by 0.6 to 1.2 V, depending on the layer, so only the mean of many is a prediction. A state's shares are as our DFT code divides it among the atoms, and another division would give other shares.", "caution": "Some of these results are doubtful; see the notes after them.", "zero_of_the_shifts": "The blank only adds HfO₂ to HfO₂, which should shift nothing, yet its vacuum step lies 0.26 ± 0.05 V from that of the stack with no layer, for an unknown cause. So the zero of these shifts is unsure by about that much, and those from the blank were mostly more negative than the measured ones.", "threshold_shift_of_all_cells_V": {"mean": -0.701, "standard_error": 0.072, "cells": 126, "mean_from_the_stack_with_no_layer": -0.436}, "r2SCAN": {"vacuum_step_hafnia_less_silica_eV": -1.173, "slab_gap_eV": 3.588, "highest_filled_state_shares": {"O": 0.94, "Si": 0.06, "Hf": 0.0, "Sm": 0.0, "Pb": 0.01}, "lowest_empty_state_shares": {"O": 0.39, "Si": 0.01, "Hf": 0.02, "Sm": 0.0, "Pb": 0.58}, "threshold_shift_V": -0.657, "largest_force_left_eV_per_angstrom": 0.109, "dopants": {"Pb": {"effective_coordination_number": 3.65, "oxygen_bond_angstrom": 2.389, "share_of_its_oxygens_on_Si": 0.35, "share_of_its_oxygens_on_Hf": 0.65}, "Sm": {"effective_coordination_number": 5.1, "oxygen_bond_angstrom": 2.321, "share_of_its_oxygens_on_Si": 0.27, "share_of_its_oxygens_on_Hf": 0.73}}, "Si_O_Si_bridges": 46, "oxygens_on_one_Si": 5, "O_O_bonds": 0}, "structure_from_the_learned_potentials": {"cell_angstrom": [10.5, 10.5, 30.0], "elements": "O O Si O O Si O O O O Si Si O Si O O Si Si Si O Si O O O Si Si O O O O Si Si O O O O Si O O O O O Si O Si Si O Si O O O O Si O O O O O O O O Si O Si Si Si O O Si O O O O O Hf O O O O O O Hf Hf Hf Hf O Hf Hf O O O O O O O Hf O Hf O O O O O O Hf O Hf Hf O O Hf O Hf O O O O O Hf Hf Hf O O Hf O O O Hf O O O Hf Hf O O Hf O O O O Hf Hf O O O Sm Pb O O Pb O O O Pb Pb Pb O Pb O O Sm", "tags": "10011100110111100111001010010100011010000001010000110001011001111111010121122121211112211111222221211221122211222122111111112222111221221211222211111111111111111", "positions_angstrom": [[8.98, 4.059, 12.302], [4.109, 6.675, 7.584], [1.584, 4.051, 8.107], [2.98, 9.263, 14.247], [9.586, 6.707, 11.687], [2.059, 3.368, 10.98], [2.352, 7.379, 5.83], [8.678, 5.124, 7.724], [4.721, 1.002, 10.622], [8.909, 3.44, 9.827], [1.629, 8.667, 6.551], [8.491, 5.628, 12.236], [0.682, 8.545, 10.66], [2.01, 8.438, 9.744], [7.053, 0.037, 12.568], [1.655, 8.47, 8.177], [7.398, 9.168, 8.64], [3.072, 6.132, 11.513], [8.293, 10.414, 11.515], [3.42, 2.922, 11.882], [3.836, 0.393, 6.409], [2.869, 3.189, 7.639], [3.148, 7.207, 12.76], [0.127, 3.354, 7.943], [2.22, 7.838, 13.978], [7.943, 5.652, 6.36], [7.91, 9.407, 5.54], [9.294, 9.352, 12.206], [6.96, 10.434, 7.72], [2.764, 7.086, 10.21], [5.672, 6.67, 8.004], [6.789, 10.482, 6.099], [5.194, 10.15, 5.859], [2.353, 1.877, 9.923], [5.123, 0.348, 14.127], [5.534, 3.272, 6.765], [10.327, 8.125, 11.97], [0.074, 8.82, 6.063], [6.182, 8.06, 8.699], [6.534, 6.389, 6.672], [7.602, 4.289, 5.488], [2.514, 9.981, 6.157], [3.943, 3.288, 6.409], [2.967, 9.74, 10.042], [9.007, 8.393, 6.266], [6.438, 1.154, 13.633], [3.984, 0.674, 8.014], [2.973, 6.073, 6.578], [8.116, 2.613, 7.391], [3.692, 1.853, 5.655], [0.59, 2.821, 11.469], [1.87, 4.325, 9.653], [9.042, 3.619, 8.238], [3.614, 4.779, 5.755], [7.008, 1.477, 5.455], [4.644, 5.722, 11.336], [8.846, 6.849, 5.713], [2.113, 4.926, 11.899], [7.214, 5.608, 11.225], [8.65, 8.45, 7.864], [5.913, 5.393, 8.972], [3.428, 0.765, 9.564], [8.898, 1.41, 11.415], [9.508, 2.922, 11.252], [4.877, 2.434, 11.426], [5.877, 5.056, 10.531], [8.029, 6.09, 13.704], [5.677, 3.458, 10.479], [7.038, 2.917, 6.224], [7.771, 9.747, 10.113], [1.665, 5.462, 7.329], [5.846, 2.37, 12.726], [0.421, 5.95, 24.539], [4.213, 9.4, 20.847], [5.097, 4.263, 20.547], [8.062, 7.691, 22.53], [5.341, 0.696, 22.725], [0.72, 8.033, 13.327], [8.106, 2.439, 24.485], [1.818, 9.611, 20.125], [0.416, 2.45, 24.544], [5.352, 9.18, 18.819], [2.926, 7.787, 20.398], [9.214, 4.385, 17.147], [6.17, 5.622, 17.831], [0.414, 9.453, 24.545], [6.814, 4.19, 24.112], [7.903, 7.569, 20.248], [9.392, 9.322, 20.825], [2.141, 1.25, 16.722], [9.077, 7.769, 18.678], [9.922, 4.033, 18.974], [8.062, 4.188, 22.527], [8.106, 9.436, 24.491], [5.341, 4.196, 22.722], [1.564, 7.701, 24.116], [0.091, 0.698, 22.728], [3.061, 0.764, 20.414], [2.812, 7.707, 22.529], [7.659, 5.616, 16.4], [10.413, 5.88, 16.697], [8.062, 0.688, 22.532], [5.341, 7.699, 22.724], [9.197, 2.345, 20.895], [5.803, 2.207, 18.344], [0.089, 7.7, 22.729], [4.226, 2.446, 23.011], [6.812, 7.691, 24.115], [6.986, 9.506, 20.082], [7.478, 1.119, 18.353], [1.562, 0.7, 24.119], [8.111, 5.935, 24.485], [9.477, 2.445, 23.014], [6.576, 2.844, 20.333], [5.665, 2.444, 24.539], [2.857, 9.452, 24.49], [9.808, 2.579, 16.575], [5.464, 9.685, 16.973], [8.281, 4.1, 20.289], [0.206, 8.969, 19.061], [0.948, 2.183, 17.867], [3.758, 7.875, 18.583], [4.532, 0.738, 18.984], [8.44, 0.562, 20.146], [2.812, 4.199, 22.526], [2.862, 5.951, 24.48], [2.859, 2.454, 24.488], [9.479, 5.945, 23.013], [3.968, 5.977, 20.876], [9.181, 5.918, 20.894], [6.71, 5.555, 20.22], [9.475, 9.448, 23.017], [6.81, 0.691, 24.116], [10.01, 0.41, 18.75], [5.668, 5.944, 24.536], [4.229, 5.947, 23.008], [7.418, 1.749, 14.738], [0.091, 4.195, 22.728], [4.851, 4.118, 18.604], [1.3, 7.052, 19.52], [1.566, 4.198, 24.114], [4.224, 9.448, 23.015], [5.664, 9.444, 24.543], [2.812, 0.705, 22.533], [1.671, 1.993, 19.717], [3.918, 0.175, 15.937], [9.277, 7.656, 16.202], [4.862, 5.551, 16.368], [0.79, 8.557, 17.223], [4.52, 9.368, 12.453], [6.469, 7.447, 18.636], [4.027, 2.55, 20.954], [1.865, 4.036, 17.654], [3.387, 3.765, 15.898], [6.476, 4.815, 14.552], [8.548, 0.659, 16.34], [2.217, 6.874, 15.229], [1.362, 4.476, 20.24], [4.968, 2.205, 16.548], [7.462, 3.964, 18.214], [1.953, 6.664, 17.297]]}, "structure_after_r2SCAN": {"cell_angstrom": [10.5, 10.5, 30.0], "elements": "O O Si O O Si O O O O Si Si O Si O O Si Si Si O Si O O O Si Si O O O O Si Si O O O O Si O O O O O Si O Si Si O Si O O O O Si O O O O O O O O Si O Si Si Si O O Si O O O O O Hf O O O O O O Hf Hf Hf Hf O Hf Hf O O O O O O O Hf O Hf O O O O O O Hf O Hf Hf O O Hf O Hf O O O O O Hf Hf Hf O O Hf O O O Hf O O O Hf Hf O O Hf O O O O Hf Hf O O O Sm Pb O O Pb O O O Pb Pb Pb O Pb O O Sm", "tags": "10011100110111100111001010010100011010000001010000110001011001111111010121122121211112211111222221211221122211222122111111112222111221221211222211111111111111111", "positions_angstrom": [[8.925, 3.975, 12.314], [4.109, 6.675, 7.584], [1.584, 4.051, 8.107], [2.812, 9.027, 14.153], [9.37, 6.646, 11.707], [1.992, 3.27, 10.96], [2.352, 7.379, 5.83], [8.678, 5.124, 7.724], [4.664, 0.908, 10.613], [8.873, 3.414, 9.82], [1.629, 8.667, 6.551], [8.357, 5.511, 12.3], [0.561, 8.433, 10.626], [1.923, 8.379, 9.751], [6.959, -0.075, 12.576], [1.655, 8.47, 8.177], [7.398, 9.168, 8.64], [2.945, 5.995, 11.452], [8.211, 10.366, 11.539], [3.353, 2.835, 11.859], [3.836, 0.393, 6.409], [2.869, 3.189, 7.639], [3.043, 7.026, 12.722], [0.127, 3.354, 7.943], [2.059, 7.601, 13.915], [7.943, 5.652, 6.36], [7.91, 9.407, 5.54], [9.229, 9.305, 12.206], [6.96, 10.434, 7.72], [2.652, 7.01, 10.19], [5.672, 6.67, 8.004], [6.789, 10.482, 6.099], [5.194, 10.15, 5.859], [2.305, 1.811, 9.89], [4.965, 0.096, 14.112], [5.534, 3.272, 6.765], [10.188, 8.029, 11.936], [0.074, 8.82, 6.063], [6.182, 8.06, 8.699], [6.534, 6.389, 6.672], [7.602, 4.289, 5.488], [2.514, 9.981, 6.157], [3.943, 3.288, 6.409], [2.88, 9.683, 10.065], [9.007, 8.393, 6.266], [6.26, 0.96, 13.665], [3.984, 0.674, 8.014], [2.973, 6.073, 6.578], [8.116, 2.613, 7.391], [3.692, 1.853, 5.655], [0.519, 2.71, 11.421], [1.877, 4.277, 9.654], [9.042, 3.619, 8.238], [3.614, 4.779, 5.755], [7.008, 1.477, 5.455], [4.501, 5.58, 11.242], [8.846, 6.849, 5.713], [1.988, 4.804, 11.894], [7.061, 5.49, 11.32], [8.65, 8.45, 7.864], [5.913, 5.393, 8.972], [3.382, 0.694, 9.554], [8.793, 1.367, 11.438], [9.437, 2.857, 11.243], [4.81, 2.332, 11.421], [5.788, 4.96, 10.506], [7.873, 5.863, 13.796], [5.624, 3.355, 10.476], [7.038, 2.917, 6.224], [7.742, 9.725, 10.115], [1.665, 5.462, 7.329], [5.715, 2.214, 12.766], [0.022, 5.24, 24.566], [3.859, 8.715, 20.882], [4.71, 3.58, 20.597], [7.662, 6.981, 22.557], [4.942, -0.014, 22.752], [0.581, 7.852, 13.267], [7.707, 1.729, 24.511], [1.459, 8.908, 20.142], [0.017, 1.74, 24.571], [5.049, 8.51, 18.838], [2.587, 7.105, 20.413], [8.846, 3.711, 17.149], [5.771, 4.943, 17.895], [0.015, 8.743, 24.572], [6.414, 3.481, 24.138], [7.552, 6.864, 20.278], [9.035, 8.602, 20.847], [1.804, 0.548, 16.806], [8.726, 7.033, 18.706], [9.547, 3.391, 18.981], [7.662, 3.478, 22.553], [7.706, 8.726, 24.517], [4.941, 3.486, 22.748], [1.164, 6.991, 24.143], [-0.308, -0.012, 22.755], [2.698, 0.058, 20.434], [2.412, 6.997, 22.556], [7.241, 4.972, 16.428], [10.076, 5.166, 16.628], [7.662, -0.022, 22.559], [4.941, 6.989, 22.75], [8.821, 1.646, 20.906], [5.467, 1.528, 18.456], [-0.31, 6.99, 22.756], [3.826, 1.736, 23.038], [6.413, 6.981, 24.141], [6.644, 8.824, 20.109], [7.143, 0.46, 18.41], [1.162, -0.009, 24.146], [7.711, 5.225, 24.512], [9.078, 1.735, 23.04], [6.197, 2.161, 20.379], [5.265, 1.734, 24.566], [2.458, 8.742, 24.516], [9.445, 1.893, 16.644], [5.319, 9.01, 17.0], [7.914, 3.408, 20.31], [-0.135, 8.221, 19.084], [0.561, 1.425, 17.912], [3.432, 7.241, 18.598], [4.151, 0.026, 18.948], [8.121, -0.146, 20.159], [2.413, 3.489, 22.552], [2.463, 5.241, 24.507], [2.46, 1.744, 24.514], [9.08, 5.235, 23.039], [3.596, 5.293, 20.896], [8.791, 5.22, 20.923], [6.321, 4.85, 20.252], [9.076, 8.738, 23.043], [6.411, -0.019, 24.143], [9.671, -0.312, 18.751], [5.269, 5.234, 24.562], [3.83, 5.238, 23.034], [7.18, 1.52, 14.839], [-0.308, 3.486, 22.754], [4.47, 3.424, 18.66], [0.977, 6.358, 19.518], [1.167, 3.488, 24.141], [3.825, 8.738, 23.041], [5.264, 8.734, 24.569], [2.412, -0.005, 22.559], [1.288, 1.274, 19.766], [3.708, -0.39, 15.998], [8.971, 7.01, 16.198], [4.341, 4.985, 16.537], [0.446, 7.891, 17.242], [4.38, 9.181, 12.4], [6.106, 6.745, 18.702], [3.671, 1.828, 20.964], [1.497, 3.297, 17.72], [3.074, 3.076, 16.01], [6.132, 4.643, 14.479], [8.107, 0.061, 16.32], [2.016, 6.624, 15.15], [1.031, 3.77, 20.162], [4.711, 1.628, 16.627], [7.097, 3.299, 18.249], [1.749, 5.999, 17.215]]}, "notes_on_the_results": {"known_limit": "Where our DFT code holds a lanthanide's 4f shell in the core, it uses pslibrary's PAW files with an added f projector. That projector was set by agreement with VASP, so a repeat in VASP isn't wholly independent. "}, "run_times": ["melt and quench of 2 cells with the learned potential PET-MAD, 64 runs (161 atoms): 2,015 to 6,331 s each on 4 vCPUs (AMD EPYC, Intel Xeon).", "r²SCAN relaxation in our DFT code, 127 runs (161 atoms): 126 to 974 s each on 16 vCPUs (AMD EPYC, Intel Xeon).", "HSE06 single point in our DFT code, 4 runs (161 atoms): 677 to 1,255 s each on 16 vCPUs (AMD EPYC, Intel Xeon)."]}